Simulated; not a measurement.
{"defect": "interstitial O", "place": "5.7 Å into the amorphous SiO₂ from interface 2, strained Si₀.₇₅Ge₀.₂₅(110) under SiO₂", "stack": "SiO₂ on strained Si₀.₇₅Ge₀.₂₅(110)", "series": ["interstitial O in a stack of SiO₂ on strained Si₀.₇₅Ge₀.₂₅(110), by its depth at interface 2, strained Si₀.₇₅Ge₀.₂₅(110) under SiO₂"], "model": "The clean cell has 231 atoms and is 10.9 × 11.5 Å in the plane. It repeats 19 Å of Si₀.₇₅Ge₀.₂₅ and 12 Å of amorphous SiO₂, with no vacuum. In the plane the Si₀.₇₅Ge₀.₂₅ has r²SCAN's lattice constant of Si (a = 5.444 Å). The alloy has its share of Ge in each plane, at random, but its atoms that bond to the film's anions are all Si, and so are those that bear H. Its band edges are those of a 16-atom cell, which in r²SCAN lay within 0.06 eV (about 10% of the gap) of the mean of six random 64-atom ones. The film is one small, fully bonded network of about 2.3 g/cm³, which stands in for the glass. The channel's atoms with one, two and three bonds to O number 10, 1 and 0 at interface 1, and 10, 0 and 0 at interface 2. The cell has the bonds of a model of SiO₂ on Si(110). That is one of 48 networks that were annealed by switching bonds under a model of springs, with six H atoms on chosen sorts of site. The learned potential PET-MAD relaxed the lowest, and r²SCAN chose among eight for a low energy, a clean gap, a small field in the channel and a usual density. The cell was aged until 47 anneals and pushes with PET-MAD proposed nothing that r²SCAN put 0.01 eV lower. r²SCAN then relaxed its atoms and its period. A real interface has many local structures, and this is only one.", "method": "Plane-wave PAW DFT in our DFT code, with waves that fade out about a cutoff of 510 eV and end at 561, the one k-point (¼, ¼, ¼) and 0.01 eV of Gaussian smearing. The meta-GGA r²SCAN and the screened hybrid HSE06 each relaxed all the atoms, at a fixed lattice. The learned potential PET-MAD, which knows no charge, relaxed 74 starts near this site and proposed 26 forms. Rough neutral single points, and then the relaxed states' orbitals, suggested which charges could be stable with the Fermi level between about -1.6 and 2.5 eV on HSE06's scale below. No charge past ±4 was tried, nor past ±2 in a cell that differs from the clean one only by an O atom or an added H. r²SCAN relaxed the likeliest forms, and some that were built by rule, with the charge 0, −1 or −2. In each charge that it held, it also relaxed any new form among the lowest two that another learned potential found from those forms and 32 or more distortions. That search had two rounds, whose starts and forms are counted together, repeats included. The second had more and other distortions, and handed up to twice as many forms to r²SCAN. HSE06 relaxed the lowest of them and further starts, with the charge 0, −1 or −2. Each charge's lowest state was then solved again, in every functional, with a free spin and a search for lower electronic states. A charge counts only if it stays at the defect. Its periodic images are removed by this study's own solution of Komsa and Pasquarello's model, with a Gaussian charge and a fitted dipole between layers of calculated permittivity, lined up at the far atoms. As a check, HSE06 relaxed each state again in a cell of twice the area, without that search. A layer's band edges are calculated apart, in the same functional on a k-mesh, and lined up by the potential at its inner atoms. They are the bulk material's, and lack a thin layer's confinement, though a monolayer's are those of the lone sheet. A crystal's have r²SCAN's shift from spin–orbit coupling, which nothing else has, and a glass's lie in the tails of its bands. No energy has vibrations or temperature.", "known_errors": "Against 10 measured levels of dangling bonds at Si and SiC under SiO₂, HSE06 was 0.58 eV off on average (28% of the gap). That failed our check, as it did no better between like cases than predicting no change. On Si its +1/0 levels were on average 0.31 eV too low (28%), and its 0/−1 levels 0.13 eV too high (12%). On SiC those of a C adatom over a second-layer C, which may not be the measured centre, were 2.01 eV too high (62%). Against 46 measured levels of main-group defects in bulk crystals, placed in the middle of such stacks' channels, HSE06 gave a value for 43, and was 0.13 eV off on average (7% of the gap). That missed our marks, but beat predicting no change between like cases. Against 24 measured levels of transition metals placed likewise, HSE06 was 0.18 eV off on average (13% of the gap). That passed our check. Against 9 measured levels in insulators, which are less surely assigned, HSE06 gave a value for 7, and was 0.54 eV off on average (8% of the insulator's calculated gap), mostly too low. That missed our marks, but beat predicting no change between like cases. Against 36 measured valence offsets at insulators, HSE06 was 0.73 eV off on average (36% of their size), mostly too low. That missed our marks, but beat predicting no change between like cases. HSE06's isotropic hyperfine couplings were a median of 22% from 9 measured ones. That missed our marks, but beat predicting no change between like cases. A 4×4 k-mesh moved r²SCAN's formation energies of seven defects by up to 0.03 eV (about 1%) in a stack on Si that is 12 Å wide, and a Si vacancy's by 0.18 eV (about 5%) in one of 11 Å. The search for forms had one round unless the method says two, and it can miss a lower one, above all in a glass. After one round, a harder search put some charge over 0.1 eV lower in r²SCAN in 18 of 70 random defects, by 0.55 eV on average (19% of those formation energies) and up to 1.3. After two, a third round did so in 8 of 50 others, by 0.47 eV on average (23% of those formation energies) and up to 1.0. A state with fewer than two unpaired electrons had our DFT code's light search for lower electronic states, and its standard one lowered none of 180 such states. In 139 defects, VASP's r²SCAN levels on the same structures differed by 0.02 eV on average (0.8% of the first layer's HSE06 gap).", "notes": ["In HSE06's charge 0 and −2 one of the stack's own H atoms has left its bond (O128–H129), which makes another defect. Its energy and levels include that reaction.", "In HSE06's charge −2 the added atom has pushed one of the stack's own over 2 Å away. The place given is the added atom's, and the trap may lie several Å from it.", "A cell of twice the area moves HSE06's energy of charge −2 by -0.17 eV, so the values aren't converged to better than that.", "The defect may have further levels in its own layer's wider gap, since a charge whose orbital lies in the bands of Si₀.₇₅Ge₀.₂₅ can't be kept on it here."], "conventions": "Edges, levels and orbitals count from each functional's own valence edge of Si₀.₇₅Ge₀.₂₅, where that layer comes nearest to the defect. A formation energy has the Fermi level there, and exchanges atoms with O₂ molecules. Atoms keep their numbers in the clean stack. The near atoms' places count from the defect's centre, with z across the layers. Each is at its periodic image nearest that, so a bond may cross the cell's edge. An IAO charge is an atom's charge in our DFT code's intrinsic atomic orbitals. A distortion includes any shift of whole layers against each other, which so small a cell can exaggerate.", "band_edges_eV": {"HSE06": {"Si₀.₇₅Ge₀.₂₅": {"valence": 0.0, "conduction": 0.9}, "amorphous SiO₂": {"valence": -3.86, "conduction": 3.61}}, "HISS": {"Si₀.₇₅Ge₀.₂₅": {"valence": 0.0, "conduction": 1.16}, "amorphous SiO₂": {"valence": -4.37, "conduction": 4.17}}, "TASK": {"Si₀.₇₅Ge₀.₂₅": {"valence": 0.0, "conduction": 0.82}, "amorphous SiO₂": {"valence": -3.61, "conduction": 4.88}}, "r²SCAN": {"Si₀.₇₅Ge₀.₂₅": {"valence": 0.0, "conduction": 0.55}, "amorphous SiO₂": {"valence": -3.26, "conduction": 3.11}}, "G₀W₀ from HSE06, in the bulk crystal, on HSE06's scale, with no like correction to the defect's levels": {"known_error": "G₀W₀'s edges aren't shown to be better than the hybrids'. It has no vertex terms or vibrations, its gap of Si is 1.41 eV, or 26% over the 1.12 measured at room temperature, and a start from r²SCAN made seven crystals' gaps 6 to 15% narrower.", "Si₀.₇₅Ge₀.₂₅": {"valence": -0.55, "conduction": 0.61}}}, "lowest held charges as the Fermi level rises through the gap of Si₀.₇₅Ge₀.₂₅": {"HSE06": ["0", "−1", "−2"], "HISS": ["0", "−1", "−2"], "TASK": ["0", "−1", "−2"], "r²SCAN": ["0", "−1", "−2"]}, "charge_transition_levels": [{"charges": "0/−1", "eV": {"HSE06": 0.52, "HISS": 0.63, "TASK": 0.11, "r²SCAN": 0.06}, "against Si₀.₇₅Ge₀.₂₅": {"in the gap": ["HSE06", "HISS", "TASK", "r²SCAN"]}, "in_HSE06": {"both_charges_can_be_the_lowest": true, "mass_weighted_distortion_angstrom_root_u": 15.6, "note": "The two charges differ in their bonds, so the distortion and any relaxation energy include that rebonding, which may have a barrier.", "from the edges of Si₀.₇₅Ge₀.₂₅, eV": {"over_valence": 0.52, "under_conduction": 0.37}, "from the edges of amorphous SiO₂, eV": {"over_valence": 4.38, "under_conduction": 3.09}, "eV in a cell of twice the area": 0.53}}, {"charges": "−1/−2", "eV": {"HSE06": 0.81, "HISS": 1.07, "TASK": 0.8, "r²SCAN": 0.55}, "against Si₀.₇₅Ge₀.₂₅": {"in the gap": ["HSE06", "HISS", "TASK", "r²SCAN"]}, "in_HSE06": {"both_charges_can_be_the_lowest": true, "mass_weighted_distortion_angstrom_root_u": 16.8, "note": "The two charges differ in their bonds, so the distortion and any relaxation energy include that rebonding, which may have a barrier.", "from the edges of Si₀.₇₅Ge₀.₂₅, eV": {"over_valence": 0.81, "under_conduction": 0.08}, "from the edges of amorphous SiO₂, eV": {"over_valence": 4.67, "under_conduction": 2.8}, "eV in a cell of twice the area": 0.64}}], "U = E(q+1) + E(q−1) − 2E(q), in eV, by q": {"−1": {"HSE06": 0.29, "HISS": 0.43, "TASK": 0.69, "r²SCAN": 0.5}}, "charge_states": [{"charge": "0", "formation_energy_eV": {"HSE06": 1.33, "HISS": 1.34, "r²SCAN": 1.24}, "in_HSE06": {"net_spin_moment_mu_B": 0, "atoms": [{"atom": "O232", "bonds_angstrom": {"H129": 0.965, "O128": 1.436}, "bond_angles_degrees": [99.8], "iao_charge": -0.4}, {"atom": "O128", "bonds_angstrom": {"O232": 1.436, "Si140": 1.651}, "bond_angles_degrees": [109.2], "iao_charge": -0.5, "iao_charge_in_the_clean_stack": -0.85}, {"atom": "H129", "bonds_angstrom": {"O232": 0.965}, "iao_charge": 0.42, "iao_charge_in_the_clean_stack": 0.42}], "new_bonds_angstrom": {"O128–O232": 1.44, "H129–O232": 0.97}, "broken_bonds_angstrom": {"O128–H129": 1.86}, "largest_move_of_a_host_atom_angstrom": {"within 5 Å": 1.61, "beyond": 0.05}, "localised_orbitals": [{"eV": -2.56, "spin": "both", "filling": 1.0, "share_on_the_near_atoms": 0.97, "largest_shares": {"O232": 0.44, "O128": 0.42}}], "included_correction_for_periodic_images_eV": 0.0, "near_atoms_angstrom": {"O232": [0.0, 0.0, 0.0], "H129": [-0.71, -0.63, 0.16], "O128": [0.87, -0.81, -0.81], "Si140": [2.43, -0.3, -0.6], "O167": [2.61, 1.22, -1.11], "O215": [2.91, -0.5, 0.93], "O204": [-3.25, -0.6, 0.36], "O187": [1.03, -2.21, 2.28], "O191": [0.66, 2.67, -1.98], "O190": [-1.89, 2.26, -1.8], "O225": [-0.62, -3.39, 0.57], "O212": [-1.01, 1.49, 3.0], "O211": [1.38, 2.33, 2.24], "O199": [-1.18, -1.11, 3.12], "O163": [-2.47, -1.68, -1.93], "O201": [-0.78, 3.53, 0.2], "Si138": [-0.71, 3.28, -1.41]}}, "change of HSE06's formation energy in a cell of twice the area, eV": 0.0, "higher_forms_without_the_electronic_search": {"r²SCAN": [{"eV_higher": 0.25, "net_spin_moment_mu_B": 0, "new_bonds_angstrom": {"Si149–O232": 1.65, "O201–O232": 1.47}, "broken_bonds_angstrom": {"Si149–O201": 2.62}}, {"eV_higher": 0.61, "net_spin_moment_mu_B": 0, "new_bonds_angstrom": {"O128–O160": 1.47, "H129–O232": 0.96, "Si140–O232": 1.62}, "broken_bonds_angstrom": {"O128–H129": 2.84, "Si140–O160": 2.37}}, {"eV_higher": 0.78, "net_spin_moment_mu_B": 0, "new_bonds_angstrom": {"Si138–O232": 1.65, "O201–O232": 1.46}, "broken_bonds_angstrom": {"Si138–O201": 2.55}}, {"eV_higher": 1.06, "net_spin_moment_mu_B": 0, "new_bonds_angstrom": {"Si143–O232": 1.67, "O212–O232": 1.46}, "broken_bonds_angstrom": {"Si143–O212": 2.52}}, {"eV_higher": 1.51, "net_spin_moment_mu_B": 0, "new_bonds_angstrom": {"Si152–O232": 1.64, "O211–O232": 1.45}, "broken_bonds_angstrom": {"Si152–O211": 2.65}}]}}, {"charge": "−1", "formation_energy_eV": {"HSE06": 1.85, "HISS": 1.98, "r²SCAN": 1.3}, "in_HSE06": {"net_spin_moment_mu_B": 1, "atoms": [{"atom": "O232", "bonds_angstrom": {"Si138": 1.652}, "iao_charge": -0.57}], "new_bonds_angstrom": {"Si138–O232": 1.65}, "largest_move_of_a_host_atom_angstrom": {"within 5 Å": 1.0, "beyond": 0.26}, "hirshfeld_spins": {"O232": 0.81}, "hyperfine_couplings_MHz": [{"atom": "O232", "isotope": "O-17", "isotropic": -42.4, "principal_values": [-312.0, 90.6, 94.0]}, {"atom": "O201", "isotope": "O-17", "isotropic": -29.3, "principal_values": [-66.6, -10.7, -10.5]}, {"atom": "Si138", "isotope": "Si-29", "isotropic": 46.1, "principal_values": [44.0, 46.8, 47.6]}, {"atom": "O191", "isotope": "O-17", "isotropic": -8.0, "principal_values": [-30.7, 3.3, 3.4]}], "localised_orbitals": [{"eV": -2.42, "spin": "up", "filling": 1.0, "share_on_the_near_atoms": 0.9, "largest_shares": {"O232": 0.53, "O201": 0.15, "O191": 0.13}}, {"eV": -2.3, "spin": "down", "filling": 1.0, "share_on_the_near_atoms": 0.78, "largest_shares": {"O191": 0.24, "O232": 0.23, "O201": 0.19}}, {"eV": -1.93, "spin": "down", "filling": 1.0, "share_on_the_near_atoms": 0.9, "largest_shares": {"O232": 0.65}}], "included_correction_for_periodic_images_eV": 0.15, "near_atoms_angstrom": {"O128": [0.83, -0.74, -0.6], "H129": [0.23, -0.57, -1.33], "Si140": [2.37, -0.26, -0.65], "O215": [2.89, -0.46, 0.88], "O167": [2.55, 1.23, -1.23], "O190": [-1.6, 2.08, -1.86], "O187": [0.99, -2.23, 2.3], "O204": [-3.29, -0.65, 0.39], "O232": [0.79, 3.35, -0.32], "O211": [1.39, 2.28, 2.24], "O212": [-1.03, 1.49, 3.0], "O225": [-0.67, -3.4, 0.58], "O163": [-2.43, -1.71, -1.93], "Si138": [-0.47, 3.23, -1.38], "O199": [-1.23, -1.11, 3.16], "O191": [0.68, 2.63, -2.55], "O201": [-1.38, 3.5, 0.11]}}, "change of HSE06's formation energy in a cell of twice the area, eV": 0.01, "higher_forms_without_the_electronic_search": {"r²SCAN": [{"eV_higher": 0.04, "net_spin_moment_mu_B": 1, "new_bonds_angstrom": {"Si138–O232": 1.66}}, {"eV_higher": 0.12, "net_spin_moment_mu_B": 1, "new_bonds_angstrom": {"Si138–O232": 1.76}}, {"eV_higher": 0.35, "net_spin_moment_mu_B": 1, "new_bonds_angstrom": {"H129–O232": 0.96, "Si140–O232": 1.75}, "broken_bonds_angstrom": {"O128–H129": 2.16}}]}}, {"charge": "−2", "formation_energy_eV": {"HSE06": 2.66, "HISS": 3.04, "r²SCAN": 1.85}, "in_HSE06": {"net_spin_moment_mu_B": 0, "atoms": [{"atom": "O232", "bonds_angstrom": {"H129": 0.954, "Si138": 1.709}, "bond_angles_degrees": [114.3], "iao_charge": -0.9}, {"atom": "O128", "bonds_angstrom": {"Si140": 1.59, "Si134": 1.793}, "bond_angles_degrees": [132.6], "iao_charge": -0.93, "iao_charge_in_the_clean_stack": -0.85}, {"atom": "H129", "bonds_angstrom": {"O232": 0.954}, "iao_charge": 0.38, "iao_charge_in_the_clean_stack": 0.42}], "new_bonds_angstrom": {"O128–Si134": 1.79, "H129–O232": 0.95, "Si138–O232": 1.71}, "broken_bonds_angstrom": {"O128–H129": 3.13}, "largest_move_of_a_host_atom_angstrom": {"within 5 Å": 2.85, "beyond": 0.66}, "localised_orbitals": [{"eV": -1.72, "spin": "both", "filling": 1.0, "share_on_the_near_atoms": 0.73, "largest_shares": {"O232": 0.27, "O183": 0.15, "O191": 0.13, "O201": 0.05}}, {"eV": -0.82, "spin": "both", "filling": 1.0, "share_on_the_near_atoms": 0.89, "largest_shares": {"O232": 0.61}}], "included_correction_for_periodic_images_eV": 0.6, "near_atoms_angstrom": {"H129": [-0.31, 1.26, 0.1], "O232": [-0.87, 1.43, -0.65], "O128": [1.02, -1.57, -0.09], "Si140": [2.26, -0.64, -0.45], "O167": [2.04, 0.86, -1.05], "Si134": [0.83, -3.0, 0.97], "O187": [1.11, -2.06, 2.31], "O215": [3.12, -0.46, 0.94], "O204": [-3.26, -0.65, 0.33], "O225": [-0.71, -3.25, 0.44], "Si138": [-0.77, 3.02, -1.26], "O199": [-1.14, -0.97, 3.15], "O191": [0.61, 2.77, -2.17], "O212": [-0.98, 1.64, 3.06], "O163": [-2.48, -1.77, -2.01], "O211": [1.37, 2.5, 2.32], "O201": [-0.73, 3.66, 0.31], "O190": [-2.14, 2.72, -2.15]}}, "change of HSE06's formation energy in a cell of twice the area, eV": -0.17, "higher_forms_without_the_electronic_search": {"r²SCAN": [{"eV_higher": 0.25, "net_spin_moment_mu_B": 0, "new_bonds_angstrom": {"H129–O232": 0.96, "Si138–O232": 1.73}, "broken_bonds_angstrom": {"O128–H129": 5.37}}, {"eV_higher": 0.28, "net_spin_moment_mu_B": 0, "new_bonds_angstrom": {"H129–O232": 0.99, "Si138–O232": 1.66}, "broken_bonds_angstrom": {"O128–H129": 1.65}}, {"eV_higher": 0.81, "net_spin_moment_mu_B": 0, "new_bonds_angstrom": {"Si138–O232": 1.59}}]}}], "to_add_to_HSE06's_formation_energies_eV": {"with O from amorphous SiO₂ that is in equilibrium with the element Si": 4.29}, "agreement_of_the_functionals": {"formation_energies_of_one_sign": "3 of 3"}, "run_times": ["r²SCAN relaxation in our DFT code (231 atoms): 51 s on 16 vCPUs (AMD EPYC).", "search of the defect's forms with the learned potential PET-MAD, 2 runs (232 atoms): 381 to 717 s each on 16 vCPUs (AMD EPYC, Intel Xeon).", "r²SCAN single point with a search for lower states in our DFT code (231 atoms): 155 s on 16 vCPUs (AMD EPYC).", "r²SCAN rough single points on the proposed forms in our DFT code, 8 runs (232 atoms): 35 to 131 s each on 16 vCPUs (AMD EPYC 9755, Intel Xeon 6975P-C).", "r²SCAN relaxation in our DFT code, 29 runs (231 to 232 atoms): 11 to 42 s each on one H100.", "relaxations with a learned potential, and not DFT, 6 runs (232 atoms): 7 to 11 s each on one shared H100.", "r²SCAN single point with a search for lower states in our DFT code, 5 runs (232 atoms): 12 to 16 s each on one H100.", "HSE06 relaxation in our DFT code (231 atoms): 279 s on 16 vCPUs (AMD EPYC).", "HSE06 single point with a search for lower states in our DFT code (231 atoms): 31 s on one H200.", "HSE06 relaxation in our DFT code, 6 runs (232 to 463 atoms): 20 to 79 s each on one H100.", "HSE06 single point with a search for lower states in our DFT code, 3 runs (232 atoms): 35 to 42 s each on one H100.", "HISS single point with a search for lower states in our DFT code, 3 runs (232 atoms): 48 to 54 s each on one H100.", "HISS single point with a search for lower states in our DFT code (231 atoms): 48 s on one H200.", "TASK single point with a search for lower states in our DFT code, 3 runs (232 atoms): 13 to 15 s each on one H100.", "TASK single point with a search for lower states in our DFT code (231 atoms): 124 s on 16 vCPUs (AMD EPYC).", "HSE06 relaxation in our DFT code (462 atoms): 39 s on one H200."]}